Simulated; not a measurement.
{"series": "Zn in place of Si at the interfaces of CoSi2 (fluorite)", "what_changes": "the other material or the faces that meet", "about": "These values are gathered from the members' own records, and the series may have further members that aren't given here. A pair of members is compared in the methods that have both. The methods disagree on it if two put it in opposite orders, each by more than any stated margin, and it's otherwise too close to tell if one is within that margin. Signs are counted likewise. A percentage is null where the mean size is within the margin. Agreement between methods doesn't show that they're right.", "quantities": [{"quantity": "segregation energy, in eV: the guest's lowest form at the interface less its lowest in the bulk, so negative where it's bound", "methods_and_checks": ["r²SCAN relaxations, from a learned potential's search, with the other methods as single points on those structures, scaled to their own lattices. They're at 0 K, with one guest in a small periodic cell. A guest is kept to its named sort of site, in the bulk too, though it may prefer another. In our tests on 6 cases at interfaces, twice the area moved the lowest segregation energy by 0.04 eV on average (8% of the mean size, and at most 0.11 eV), and the change in the work of separation by 0.07 eV on average (8% of the mean size, and at most 0.18 eV). Harder searches on other potentials found a form over 0.05 eV lower, in the bulk or at the interface, in none of 20 random cases, and on the faces in 4 of 20. None of those tests had a compound wire or SiO2. Too few measurements could be compared to pass or fail our segregation energies at interfaces. Against the only one, a loosely measured enthalpy at Al's interface with Al₂O₃, r²SCAN bound the guest too weakly, by 57% of the measured size."], "members": [{"member": "coincidence interface of Si-terminated CoSi2(111) with β-Si3N4(0001)", "note": "This cell is only 7.5 Å wide, so its energies depend on the coverage. ", "r²SCAN": -0.34, "PBEsol": -0.27, "RPBE": -0.27}, {"member": "coincidence interface of Si-terminated CoSi2(111) with Ta-terminated WC-type TaN(0001)", "r²SCAN": -0.58, "PBEsol": -0.55, "RPBE": -0.53}], "agreement": {"margin": 0.05, "all methods": {"on_each_member's_sign": {"agree": 2, "disagree": 0}, "on_each_pair's_order": {"agree": 1, "disagree": 0}}, "PBEsol against r²SCAN": {"on_each_member's_sign": {"agree": 2, "disagree": 0}, "on_each_pair's_order": {"agree": 1, "disagree": 0}, "mean_difference": 0.05, "mean_absolute_difference_as_percent_of_the_mean_size": 10.9, "mean_absolute_difference_in_changes_between_members_as_percent_of_their_mean_size": 16.7}, "RPBE against r²SCAN": {"on_each_member's_sign": {"agree": 2, "disagree": 0}, "on_each_pair's_order": {"agree": 1, "disagree": 0}, "mean_difference": 0.06, "mean_absolute_difference_as_percent_of_the_mean_size": 13.0, "mean_absolute_difference_in_changes_between_members_as_percent_of_their_mean_size": 8.3}}}]}